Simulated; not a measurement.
{"formula": "MoN", "space_group": "P6_3mc", "property": "dilute substitutional solute", "of": {"solute": "Pt"}, "method": {"name": "r²SCAN supercell, relaxed in a fixed cell and corrected for its strain", "program": "dft", "known_error": "In pure non-magnetic metals, plain r²SCAN missed 22 measured heats of solution by 0.13 eV on average and up to 0.5, 32 changes of volume by 0.6 Å³ and up to 3.8, with transition metals' the worst, and 18 bindings with a vacancy by 0.07 eV and up to 0.2, and all three heats at saturation were 0.3 to 0.7 eV too high; no compound was checked."}, "notes": ["One atom of Pt took the place of one of Mo or N in a supercell of 96 atoms that repeats every 9.9 Å, and the atoms were relaxed in the fixed cell. Each of four unlike sites was calculated.", "An element's sites are numbered in the order in which the structure lists them."], "values": {"heat_of_solution_from_its_element_eV": null, "heat_of_solution_at_saturation_eV": null, "change_of_volume_Å3_per_solute_atom": null}, "structure": {"cell": {"a": 5.737, "c": 5.638}, "sites": [["Mo", "2a", 0, 0, 0], ["Mo", "6c", 0.4858, 0.5142, 0.0066], ["N", "2b", "1/3", "2/3", 0.7313], ["N", "6c", 0.1665, 0.8335, 0.263]], "relaxed_in": "r²SCAN", "starting_structure": "a measured one from the Crystallography Open Database"}, "ground_state": {"method": "r²SCAN", "program": "dft", "energy_above_hull_meV_per_atom": 33, "magnetic_order": "none"}, "notes_on_the_results": {"notes": ["With the Pt on Mo1 or N2, a check fails. The crystal itself has a lower form, into which the defect lets it relax. With the atom put back, the supercell of 96 atoms relaxes to 5 meV per atom under the crystal, or 0.49 eV in all. There Mo has moved furthest, by 0.15 Å, and to within 0.1 Å the space group is P2_1/c. In a metal, so small a gain may come from the sampling of k-points. With the Pt on Mo2, a check fails. The crystal itself has a lower form, into which the defect lets it relax. With the atom put back, the supercell of 96 atoms relaxes to 5 meV per atom under the crystal, or 0.48 eV in all. There Mo has moved furthest, by 0.15 Å, and to within 0.1 Å the space group is P2_1/c. In a metal, so small a gain may come from the sampling of k-points. With the Pt on N1, a check fails. The crystal itself has a lower form, into which the defect lets it relax. With the atom put back, the supercell of 96 atoms relaxes to 5 meV per atom under the crystal, or 0.48 eV in all. There Mo has moved furthest, by 0.27 Å, and to within 0.1 Å the space group is P2_1/c. In a metal, so small a gain may come from the sampling of k-points. So the numbers below are only as calculated, and none counts as a value.", "Its heat of solution on Mo1 is 4.01 eV, counted from fcc Pt (space group Fm-3m). By these energies the host lies above a mixture of other phases, and so can't grow in equilibrium. The conditions that those would set stand in for its growth, with a chemical potential, counted from the element at 0 K, of 0.00 eV for Mo. The heat would be 4.01 eV on Mo2, 4.80 eV on N2 and 4.80 eV on N1. At saturation the heat on Mo1 is 4.70 eV, with chemical potentials, counted from the elements at 0 K, of −0.70 eV for Pt and 0.00 eV for Mo, in equilibrium with elemental Mo and solid MoPt from the Materials Project. The higher the heat at saturation, the less dissolves. The host lies 33 meV per atom above its competing phases of other formulas, and is taken as level with them for the chemical potentials, which is a convention: setting them by the host and some of those phases could move a heat by many times that much.", "With the Pt on Mo1, relaxing moves the nearest atoms: 6 N by 0.07 to 0.22 Å outwards. The Pt ends 0.23 Å off the site, and as nearest neighbours has 6 N at 2.09 to 2.50 Å. By the cell's stress and the host's bulk modulus, each atom of Pt would swell the crystal by 3.2 Å³, or 32% of a mean atom's volume. The solute is set against the supercell relaxed without it, which lies 0.49 eV under the undistorted crystal. The Pt has next to no moment.", "No site between the atoms was calculated. Each cell was relaxed again after the Pt had been pushed 0.3 Å off its place, so that no symmetry could hold it. That lowered the cell's energy by 0.44 eV for the lone Pt on Mo1, 0.26 eV for the lone Pt on N2 and 1.30 eV for the lone Pt on N1, and the results above are for those forms. A lower form may still have been missed. Zero-point motion and the entropy of vibrations are left out."]}, "run_times": {"this_property": ["Choice of a supercell: 2 s on 16 vCPUs (AMD EPYC).", "r²SCAN single point (16 atoms, 1,080 k-points): 16 s on 16 vCPUs (AMD EPYC).", "r²SCAN single point, 2 runs (16 atoms, 1,080 k-points): 25 to 32 s each on 4 vCPUs (AMD EPYC).", "r²SCAN relaxation in a fixed cell, 15 runs (96 atoms, 3×3×3 k-mesh): from 84 s (5 steps) to 8.2 min (9 steps) on 16 vCPUs, summing to 50 min.", "r²SCAN single point, 20 runs (96 atoms): from 57 s (3×3×3 k-mesh, spin-polarised) to 14 min (180 k-points) on 16 vCPUs, summing to 2.0 h.", "Together these used 45 vCPU-hours.", "Its runs, timed or not, include those on the perfect crystal, but not any shared ones behind its elements' energies and its competing phases."]}}